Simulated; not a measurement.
{"formula": "AgMnP2O7", "space_group": "P2_1/c", "property": "electric field gradients and quadrupole couplings", "method": {"name": "r²SCAN+U (U = 1.7 eV on Mn)", "program": "dft", "known_error": "In our tests on 74 crystals, none a known magnet or with a U, 83 quadrupole couplings lay typically 10% from the measured ones, but small ones can be far off, and in four salts with nearly degenerate d orbitals Fe's Mössbauer splittings were mostly 1.6 to 3 times too large."}, "notes": ["The gradients are for atoms at rest. Vzz is the tensor's principal value of largest size. A coupling is the size of eQVzz/h, for the isotope's tabulated quadrupole moment Q (Stone, IAEA, INDC(NDS)-0833, 2021). A site's number counts its element's sites in the structure's order.", "The gradients are those of the magnetic state, whose order, uneven filling of the orbitals or slight distortion can give a site a gradient or an asymmetry that the structure's symmetry forbids. Where it makes a site's atoms differ, the largest is given. An NQR line leaves out the hyperfine field of that order, which would split it.", "The remaining notes are on the crystal's structure and ground state.", "In our tests on oxides, the gap in r²SCAN with a U missed measured ones by 0.5 eV on average, and was about as often too wide as too narrow.", "r²SCAN+U can choose the wrong magnetic order, or give one to a crystal that really has none."], "caution": "Some of these results are doubtful; see the notes after them.", "structure": {"cell": {"a": 7.321, "b": 8.099, "c": 9.642, "beta": 113.3}, "sites": [["Ag", "4e", 0.2103, 0.025, 0.1903], ["Mn", "4e", 0.2374, 0.0069, 0.7485], ["P", "4e", 0.1719, 0.7055, 0.9605], ["P", "4e", 0.4226, 0.2392, 0.0379], ["O", "4e", 0.0419, 0.5775, 0.8505], ["O", "4e", 0.1276, 0.6163, 0.4108], ["O", "4e", 0.1844, 0.6865, 0.122], ["O", "4e", 0.2942, 0.199, 0.8731], ["O", "4e", 0.3183, 0.143, 0.6002], ["O", "4e", 0.3867, 0.6629, 0.9609], ["O", "4e", 0.4947, 0.0823, 0.1345]], "relaxed_in": "r²SCAN+U (U = 1.7 eV on Mn)", "starting_structure": "a guess, made by putting other elements into another crystal's structure, and relaxing or resizing it with learned potentials"}, "values": {"sites": {"Ag": {"Vzz_1e21_V_per_m2": -7.17, "asymmetry": 0.12}, "Mn": {"Vzz_1e21_V_per_m2": -5.4, "asymmetry": 0.66, "Vzz_axis": "towards a neighbouring O", "isotope": "55Mn", "quadrupole_coupling_size_MHz": 43.1, "highest_NQR_line_MHz": 12.1}, "P1": {"Vzz_1e21_V_per_m2": 5.64, "asymmetry": 0.28}, "P2": {"Vzz_1e21_V_per_m2": 5.42, "asymmetry": 0.54}, "O1": {"Vzz_1e21_V_per_m2": 9.94, "asymmetry": 0.58, "isotope": "17O", "quadrupole_coupling_size_MHz": 6.16, "highest_NQR_line_MHz": 1.74}, "O2": {"Vzz_1e21_V_per_m2": 7.79, "asymmetry": 0.41, "isotope": "17O", "quadrupole_coupling_size_MHz": 4.82, "highest_NQR_line_MHz": 1.4}, "O3": {"Vzz_1e21_V_per_m2": 9.81, "asymmetry": 0.62, "isotope": "17O", "quadrupole_coupling_size_MHz": 6.07, "highest_NQR_line_MHz": 1.71}, "O4": {"Vzz_1e21_V_per_m2": 10.0, "asymmetry": 0.53, "isotope": "17O", "quadrupole_coupling_size_MHz": 6.2, "highest_NQR_line_MHz": 1.77}, "O5": {"Vzz_1e21_V_per_m2": 9.59, "asymmetry": 0.14, "isotope": "17O", "quadrupole_coupling_size_MHz": 5.94, "highest_NQR_line_MHz": 1.77}, "O6": {"Vzz_1e21_V_per_m2": 13.7, "asymmetry": 0.29, "isotope": "17O", "quadrupole_coupling_size_MHz": 8.46, "highest_NQR_line_MHz": 2.5}, "O7": {"Vzz_1e21_V_per_m2": 9.38, "asymmetry": 0.96, "isotope": "17O", "quadrupole_coupling_size_MHz": 5.81, "highest_NQR_line_MHz": 1.55}}}, "ground_state": {"method": "r²SCAN+U", "program": "dft", "energy_above_hull_meV_per_atom": 0, "magnetic_order": "ferromagnetic", "kind_of_order_is_decided_in_this_method": false}, "notes_on_the_results": {"notes": ["By Löwdin's projections, Mn's d orbitals hold 4.92 electrons, and dxy + dx²−y² − (dxz + dyz)/2 − dz² is −0.42, with z along the axis of Vzz. These counts move charge from anions to cations, so they compare only between sites with like neighbours, and to about 0.03 electron. A positive imbalance makes Vzz more positive, but uneven p orbitals, which aren't counted, often outweigh it.", "Where the asymmetry is near 1, Vzz's sign and axis say little.", "The remaining notes are on the crystal's structure and ground state.", "The magnetic order is undecided, since the lowest states are too close to rank with confidence.", "The gap depends on the order: in r²SCAN+U and on the same k-points, another state, with opposed spins and no net moment, has a gap that is 0.15 eV wider.", "The electrons with a U may settle in several states, and this is the lowest that a search found in this cell."]}, "run_times": {"this_property": ["r²SCAN+U single point with electric field gradients (44 atoms, 72 k-points, spin-polarised): 83 s on 16 vCPUs (AMD EPYC).", "r²SCAN+U single point (44 atoms, 72 k-points, spin-polarised): 2.1 min on 16 vCPUs (AMD EPYC).", "Together these used 55 vCPU-minutes."]}}